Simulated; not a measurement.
{"formula": "CsCuSbSe3", "space_group": "P2_1/m", "property": "Mössbauer parameters", "of": {"nucleus": "121Sb"}, "method": {"name": "r²SCAN+rVV10", "program": "dft", "known_error": "In our tests its isomer shifts missed 16 measured ones by 0.5 mm/s on average, and its quadrupole couplings missed 83 measured ones of various elements, three of them Sb's, by 10% in the median."}, "notes": ["The parameters are for atoms at rest. Velocities are for the γ ray of 37.13 keV. The coupling is eQVzz, for the ground level's tabulated quadrupole moment Q of −543 mb (Stone, IAEA, INDC(NDS)-0833, 2021).", "The isomer shift is against InSb, from the density at the nucleus by a straight line that is fitted to the measured shifts of 16 sites. In our tests that line put InSb itself at +0.47 mm/s, and not at zero. How well it ranks similar crystals hasn't been tested.", "Spin–orbit coupling is left out, which can move the gradients at and beside Sb. In our tests it moved some heavy elements' by next to nothing, and Bi's in Bi₂Se₃ by over half."], "values": {"sites": {"Sb": {"isomer_shift_mm_per_s": -6.08, "quadrupole_coupling_mm_per_s": 0.52, "Vzz_1e21_V_per_m2": -1.2, "asymmetry": 0.7, "Vzz_axis": "towards a neighbouring Se"}}}, "structure": {"cell": {"a": 9.784, "b": 3.995, "c": 9.819, "beta": 113.17}, "sites": [["Cs", "2e", 0.2115, 0.25, 0.2496], ["Cu", "2e", 0.0689, 0.25, 0.5797], ["Sb", "2e", 0.6704, 0.25, 0.1418], ["Se", "2e", 0.1265, 0.25, 0.8515], ["Se", "2e", 0.5233, 0.25, 0.832], ["Se", "2e", 0.8015, 0.25, 0.4527]], "relaxed_in": "r²SCAN+rVV10", "starting_structure": "a calculated one from the Alexandria database"}, "ground_state": {"method": "r²SCAN+rVV10", "program": "dft", "energy_above_hull_meV_per_atom": 47, "magnetic_order": "none"}, "notes_on_the_results": {"notes": ["By Löwdin's projections, Sb's valence shell holds 1.84 s and 2.43 p electrons, of which the p orbital along the axis of Vzz holds 0.81 electrons, and the two across it 0.81 each on average. These counts move charge from anions to cations, so they compare only between sites with like neighbours, and to about 0.03 electron. In our tests an imbalance of under 0.2 electron followed the gradient poorly. In a few test crystals an s electron was worth about −19 mm/s of shift, and a p electron +1."]}, "run_times": {"this_property": ["r²SCAN+rVV10 single point with electric field gradients, 2 runs (12 atoms): 22 s (240 k-points) and 59 s (512 k-points) on 16 vCPUs (Intel Xeon).", "r²SCAN+rVV10 single point (12 atoms, 240 k-points): 49 s on 16 vCPUs (Intel Xeon).", "Together these used 35 vCPU-minutes."]}}